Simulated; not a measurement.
{"formula": "RaNiCm2O5", "space_group": "Immm", "property": "electric field gradients and quadrupole couplings", "method": {"name": "r²SCAN+U (U = 2.4 eV on Ni)", "program": "our DFT code", "known_error": "In our tests on 74 crystals, none a known magnet or with a U, 83 quadrupole couplings lay typically 10% from the measured ones, but small ones can be far off, and in four salts with nearly degenerate d orbitals Fe's Mössbauer splittings were mostly 1.6 to 3 times too large."}, "notes": ["The gradients are for atoms at rest. Vzz is the tensor's principal value of largest size. A coupling is the size of eQVzz/h, for the isotope's tabulated quadrupole moment Q (Stone, IAEA, INDC(NDS)-0833, 2021). A site's number counts its element's sites in the structure's order.", "Spin–orbit coupling is left out, which can move the gradients at and beside Cm. In our tests it moved some heavy elements' by next to nothing, and Bi's in Bi₂Se₃ by over half.", "The gradient at Ni is less sure than the known error says. In our repeats of gradients over 0.3 × 10²¹ V/m² that passed our other checks, our DFT code's and VASP's sizes differed by over a quarter at 17 of 48 sites of Ni and 12 of 44 of Ir, against 4% of all others.", "We haven't compared a gradient at Ra with measurement, so the known error doesn't cover it.", "The gradients are those of the magnetic state, whose order, uneven filling of the orbitals or slight distortion can give a site a gradient or an asymmetry that the structure's symmetry forbids. Where it makes a site's atoms differ, the largest is given. An NQR line leaves out the hyperfine field of that order, which would split it.", "The remaining notes are on the crystal's structure and ground state.", "Nearly all the compounds of Cm and Ra from which the hull is built are copies of like elements' compounds, so a missing competing phase is likelier than usual.", "In our tests on oxides, the gap in r²SCAN with a U missed measured ones by 0.5 eV on average, and was about as often too wide as too narrow.", "With spin–orbit coupling a gap in r²SCAN+U is usually too narrow, so it needn't be nearer the real one than the gap without.", "r²SCAN+U can choose the wrong magnetic order, or give one to a crystal that really has none."], "caution": "Some of these results are doubtful; see the notes after them.", "values": {"sites": {"Ra": {"Vzz_1e21_V_per_m2": -27.3, "asymmetry": 0.82}, "Ni": {"Vzz_1e21_V_per_m2": -11.4, "asymmetry": 0.05, "isotope": "61Ni", "quadrupole_coupling_size_MHz": 44.8, "highest_NQR_line_MHz": 22.4}, "Cm": {"Vzz_1e21_V_per_m2": null}, "O1": {"Vzz_1e21_V_per_m2": 6.23, "asymmetry": 0.18, "Vzz_axis": "along a (towards a neighbouring Ni)", "isotope": "17O", "quadrupole_coupling_size_MHz": 3.86, "highest_NQR_line_MHz": 1.15}, "O2": {"Vzz_1e21_V_per_m2": 1.53, "asymmetry": 0.78, "Vzz_axis": "at 17° to its shortest bond (to Ni)", "isotope": "17O", "quadrupole_coupling_size_MHz": 0.949, "highest_NQR_line_MHz": 0.26}}}, "structure": {"cell": {"a": 3.859, "b": 5.953, "c": 11.654}, "sites": [["Ra", "2a", 0, 0, 0], ["Ni", "2c", 0.5, 0.5, 0], ["Cm", "4j", 0.5, 0, 0.2958], ["O", "2d", 0.5, 0, 0.5], ["O", "8l", 0, 0.2374, 0.3535]], "relaxed_in": "r²SCAN+U (U = 2.4 eV on Ni)", "starting_structure": "a guess, made by putting other elements into another crystal's structure, with its cell estimated from like compounds, by learned potentials and a fit to DFT's volumes"}, "ground_state": {"method": "r²SCAN+U", "program": "our DFT code", "energy_above_hull_meV_per_atom": 0, "magnetic_order": "antiferromagnetic"}, "notes_on_the_results": {"notes": ["In 10²¹ V/m², Vzz comes out as −25.6 (asymmetry 0.51) at Cm. That isn't given as a value, since the f shell may be partly filled, and this calculation can't be relied on for which of its orbitals are filled.", "By Löwdin's projections, O1's p orbital along the axis of Vzz holds 1.64 electrons, and the two across it 1.72 each on average; O2's p orbital along the axis of Vzz holds 1.65 electrons, and the two across it 1.66 each on average. These counts move charge from anions to cations, so they compare only between sites with like neighbours, and to about 0.03 electron. In our tests an imbalance of under 0.2 electron followed the gradient poorly.", "Where the asymmetry is near 1, Vzz's sign and axis say little."]}, "run_times": {"this_property": ["Our DFT code, r²SCAN+U single point with electric field gradients (18 atoms, 162 k-points, spin-polarised): 23 s on 16 vCPUs (AMD EPYC).", "Our DFT code, r²SCAN+U single point (18 atoms, 162 k-points, spin-polarised): 35 s on 16 vCPUs (Intel Xeon).", "Together these used 15 vCPU-minutes."]}}